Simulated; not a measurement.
{"formula": "Tl2BiAsTe4", "space_group": "P2/m", "property": "spin–orbit splittings at the band edges", "method": {"name": "r²SCAN with spin–orbit coupling", "program": "dft", "known_error": "In our tests on 11 semiconductors with no atom heavier than tellurium, r²SCAN's split-off energies were typically 5% under the measured ones (in Carrier and Wei, arXiv:cond-mat/0403409), while its gaps are usually too narrow, and its spin splittings have had only one test against measurement (Sakano et al., arXiv:1205.3005)."}, "notes": ["The bands, and so the gap, were made self-consistent with spin–orbit coupling, with no atom moved.", "The remaining notes are on the crystal's structure and ground state.", "Without spin–orbit coupling, the gap in r²SCAN+rVV10 of a compound of Pb, Bi or Po can be far wider than the real one, as it is in PbTe and Bi₂Te₃.", "With spin–orbit coupling a gap in r²SCAN+rVV10 is usually too narrow, so it needn't be nearer the real one than the gap without."], "values": {"r²SCAN_gap_without_the_coupling_eV": 0.23, "r²SCAN_gap_with_the_coupling_eV": 0.0}, "structure": {"cell": {"a": 7.628, "b": 4.381, "c": 8.19, "beta": 107.91}, "sites": [["Tl", "1a", 0, 0, 0], ["Tl", "1e", 0.5, 0.5, 0], ["Bi", "1f", 0, 0.5, 0.5], ["As", "1g", 0.5, 0, 0.5], ["Te", "2m", 0.257, 0, 0.7195], ["Te", "2n", 0.28, 0.5, 0.2911]], "relaxed_in": "r²SCAN+rVV10", "starting_structure": "a calculated one, made by putting other elements into a structure from the Materials Project or the Crystallography Open Database and relaxing it with the learned potential PET-OMat"}, "ground_state": {"method": "r²SCAN+rVV10", "program": "dft", "energy_above_hull_meV_per_atom": 27, "magnetic_order": "none"}, "notes_on_the_results": {"notes": ["With the coupling any gap is under 0.05 eV in this functional, so there are no band edges to tell of."]}, "run_times": {"this_property": ["r²SCAN single point, 2 runs (8 atoms): 10 s (36 k-points) and 22 s (144 k-points) on 4 vCPUs (Intel Xeon).", "r²SCAN single point with band energies (8 atoms, 96 k-points, bands at 162 k-points): 14 s on 16 vCPUs (Intel Xeon).", "r²SCAN single point with band energies, 2 runs (8 atoms, 96 k-points): 28 s (bands at 58 k-points) and 69 s (bands at 20 k-points) on 4 vCPUs (Intel Xeon).", "r²SCAN+SOC single point with band energies (8 atoms, 54 k-points, with a search for the band edges over many further k-points): 20 s on 16 vCPUs (Intel Xeon).", "Together these used 18 vCPU-minutes."]}}